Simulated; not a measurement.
{"material": "amorphous Si at 2.262 g/cm³", "nominal_atomic_percent": {"Si": 100.0}, "how_its_cells_were_made": "Learned potentials (NEPs) cooled 6 melts of about 100 atoms (starting temperature 1800 to 2300 K) at 1.6 to 130 K/ps, at the stated density. Of several coolings of each, the amorphous one of lowest energy was annealed by the learned potential PET-MAD. The amorphous ones were 6 from NEP89. VASP, in r²SCAN+rVV10 without spin, then relaxed each glass's atoms at 0 K. Springs hindered gas molecules from forming while it was hot. The density is an input. So fast a quench leaves far more dangling bonds than a real film has, and the composition may really crystallise or unmix.", "cells": 6, "density": {"method": "It's an input.", "g_per_cm3": 2.26}, "pressure": {"method": "The static pressure at that density, in r²SCAN+rVV10 by our DFT code.", "known_error": "It was within 1.5 GPa of VASP's in 19 films. It depends on the quench, and isn't a prediction of a deposited film's stress.", "gpa": -0.8}, "thermal_conductivity": {"method": "Calculated by the harmonic theory of Allen and Feldman, in r²SCAN+rVV10 without spin, by our plane-wave PAW DFT code. That relaxed each cell's atoms again at its volume, to 0.003 eV/Å, and found its force constants by perturbation theory, at 500 eV and the k-point (¼, ¼, ¼). They were interpolated to 4×4×4 wavevectors, with the long-ranged forces of the Born charges. Those forces are left out in cells 1, 2, 3 and 6, where the filled and empty levels at that k-point, which may be a defect's, lie within 0.5 eV, and the levels there are smeared by 0.05 eV. A mode's diffusivity sums its couplings to the others by the heat flux, and we gave that sum's delta function a Gaussian's standard deviation of 1.1 meV, which is four spacings of the lower half of the modes. The modes have Bose–Einstein statistics, and the structure is frozen at every temperature. Anharmonicity, the long free paths of sound waves, any electrons' heat and a film's interfaces are left out.", "known_error": "It failed its check, and can read far too low. For 17 films of silicon nitride, silicon and carbon at room temperature, it gave a median 0.7 of the measured value, and 0.4 to 1.0 for eight in ten. It told them apart no better than one constant does. Hydrogenated silicon came out at a third of the measured value, and a bulk diamond-like carbon at under a tenth. Three carbon films read 0.8 to 1.5 at room temperature, and 0.4 to 0.9 at 100 K.", "numerical_tests": "In tests on ten networks' cells, more k-points moved the value at 300 K by 1% or less, and the Born charges' forces by up to 3%. Twice the atoms raised silicon's by 11%. VASP's force constants, with our own sum, agreed within about 1% in one cell.", "cautions": ["Some of these results are doubtful; see the notes after them."], "at_300_k_w_per_m_k": 0.872, "its_standard_error_over_the_cells": 0.02, "by_cell_at_300_k_w_per_m_k": {"1": 0.868, "2": 0.819, "3": 0.889, "4": 0.959, "5": 0.842, "6": 0.852}, "thermal_diffusivity_at_300_k_mm2_per_s": 0.533, "by_temperature_w_per_m_k": {"100 K": 0.519, "150 K": 0.689, "200 K": 0.783, "250 K": 0.838, "300 K": 0.872, "400 K": 0.908, "500 K": 0.927, "600 K": 0.937}, "notes_on_the_results": {"cautions": ["In every cell, halving or doubling the Gaussian changes the value at 300 K by 15 to 20%.", "In every cell, halving or doubling the Gaussian changes the value at 100 K by 21 to 25%."]}}, "minimum_thermal_conductivity": {"method": "Cahill and Pohl's formula, for comparison, with the speeds of sound from Voigt's averages of VASP's r²SCAN+rVV10 elastic constants. For those a learned potential proposed how the ions follow a strain.", "known_error": "For 17 films, the value at 300 K was a median 0.75 of the measured one, and 0.55 to 1.5 for eight in ten. It told them apart no better than one constant does.", "longitudinal_and_transverse_speeds_km_per_s": [7.86, 4.64], "at_300_k_w_per_m_k": 1.0, "at_high_temperature_w_per_m_k": 1.3}, "thermodynamics": {"method": "Our harmonic sums over the same r²SCAN+rVV10 modes of our DFT code, at constant volume.", "known_error": "They weren't checked against measurements. They leave out anharmonicity, expansion, the glass transition and the configurational entropy.", "heat_capacity_j_per_g_k": {"100 K": 0.295, "150 K": 0.463, "200 K": 0.585, "250 K": 0.668, "300 K": 0.723, "400 K": 0.787, "500 K": 0.821, "600 K": 0.841}, "vibrational_entropy_at_300_k_j_per_k_and_mole_of_atoms": 20.7, "zero_point_energy_mev_per_atom": 58.1}, "vibrations": {"method": "Our sums over the same harmonic r²SCAN+rVV10 modes and Allen–Feldman diffusivities of our DFT code, with the cells pooled. A participation ratio is 1 where all atoms share a mode's energy equally.", "known_error": "They weren't checked against measurements. In four cells of various glasses, VASP's wavenumbers agreed within about 5 cm⁻¹ (root mean square). So small a cell describes the lowest band poorly, and overstates a localised mode's participation ratio.", "columns": ["per cent of the modes", "their mean diffusivity in mm²/s", "per cent of the conductivity at 300 K", "their mean participation ratio at Γ", "per cent of the infrared intensity at Γ, by the Born charges of cells 4 and 5"], "by_wavenumber_per_cm": {"0 to 50": [0.4, 4.51, 4.4, 0.04, 0.0], "50 to 100": [3.5, 1.554, 12.5, 0.47, 3.4], "100 to 150": [13.9, 0.69, 21.4, 0.59, 5.8], "150 to 200": [17.0, 0.582, 21.5, 0.6, 7.5], "200 to 250": [3.4, 1.852, 13.0, 0.54, 5.0], "250 to 300": [6.6, 0.77, 10.1, 0.53, 12.7], "300 to 350": [8.0, 0.434, 6.6, 0.49, 11.7], "350 to 400": [10.1, 0.266, 4.8, 0.47, 11.0], "400 to 450": [14.2, 0.149, 3.5, 0.43, 19.3], "450 to 500": [16.2, 0.076, 1.9, 0.32, 16.9], "500 to 550": [6.5, 0.026, 0.2, 0.12, 5.5], "550 to 600": [0.2, 0.008, 0.0, 0.04, 1.2]}}, "run_times": ["r²SCAN+rVV10 relaxation, perturbation theory and Allen–Feldman sums in our DFT code, 4 runs (100 atoms): 1,411 to 1,575 s each on 16 vCPUs (AMD EPYC).", "r²SCAN+rVV10 relaxation, perturbation theory with a field and Allen–Feldman sums in our DFT code, 2 runs (100 atoms): 1,712 to 1,797 s each on 16 vCPUs (AMD EPYC)."]}